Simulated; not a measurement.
{"formula": "FeV(PO4)2F2", "space_group": "P-1", "property": "dielectric response", "method": {"name": "r²SCAN+U (U = 2.5 eV on Fe and 1 eV on V) finite displacements for the vibrations and the Born charges, by forces and Berry phases, and HSE06 perturbation theory for the electronic permittivity, at 0 K, in its magnetic order", "program": "dft", "known_error": "In our tests of this method on magnetic insulators in which HSE06 gave a value, most of them with a U, the electronic permittivity was typically 5% from the measured one (12 crystals, whose mean errors reached 10%), and the static one typically 7% (15, many measured at room temperature, whose mean errors reached 21%)."}, "notes": ["Perturbation theory here doesn't take r²SCAN with spin, so the electronic permittivity is HSE06's, on the same structure.", "The indices and the reflectance, at normal incidence, hold well below the gap and above the vibrations, and the polarisability is by Clausius and Mossotti's relation. A single permittivity is a mean over directions, and the single index and the reflectance follow from the mean electronic permittivity. The principal indices are listed lowest first, and the birefringence is their spread.", "Tensors have x along a and y in the plane of a and b, and a Born tensor is that of the atom at its site's listed position, with a row for each direction of the field. An element's sites are numbered in the structure's order.", "The listed frequencies are harmonic, at Γ and transverse, with each degenerate set given once. Stability away from Γ wasn't calculated.", "The remaining notes are on the crystal's structure and ground state.", "In our tests on oxides, the gap in r²SCAN with a U missed measured ones by 0.5 eV on average, and was about as often too wide as too narrow.", "r²SCAN+U can choose the wrong magnetic order, or give one to a crystal that really has none."], "caution": "Some of these results are doubtful; see the notes after them.", "structure": {"cell": {"a": 5.028, "b": 5.189, "c": 7.253, "alpha": 109.95, "beta": 107.28, "gamma": 93.64}, "sites": [["Fe", "1a", 0, 0, 0], ["V", "1h", 0.5, 0.5, 0.5], ["P", "2i", 0.0827, 0.3745, 0.746], ["O", "2i", 0.1458, 0.1431, 0.824], ["O", "2i", 0.1624, 0.664, 0.9136], ["O", "2i", 0.2389, 0.6834, 0.3847], ["O", "2i", 0.2453, 0.3637, 0.5914], ["F", "2i", 0.3639, 0.1929, 0.2497]], "relaxed_in": "r²SCAN+U (U = 2.5 eV on Fe and 1 eV on V)", "starting_structure": "a calculated one from the Materials Project"}, "values": {"static_permittivity": 19.1, "electronic_permittivity": 4.06, "ionic_permittivity": 15.1, "refractive_index": 2.02, "principal_refractive_indices": [1.805, 2.011, 2.208], "birefringence": 0.403, "reflectance_below_the_gap": 0.113, "electronic_polarisability_Å3_per_formula_unit": 20.1, "static_permittivity_tensor": [[31.1, 2.7, 0.6], [2.7, 10.7, -0.4], [0.6, -0.4, 15.7]], "electronic_permittivity_tensor": [[4.75, 0.15, -0.26], [0.15, 3.63, -0.45], [-0.26, -0.45, 3.79]], "born_charges_e": [{"site": "Fe", "mean": 4.29, "tensor": [[3.08, -0.24, -0.05], [0.88, 4.8, -0.51], [-0.98, 0.79, 5.0]]}, {"site": "V", "mean": 6.55, "tensor": [[9.02, 0.29, 0.61], [0.47, 5.11, 0.14], [-0.51, -1.65, 5.51]]}, {"site": "P", "mean": 5.16, "tensor": [[6.42, 0.71, -1.13], [-0.39, 4.59, -0.98], [0.24, -0.92, 4.45]]}, {"site": "O1", "mean": -2.22, "tensor": [[-1.55, -0.54, 0.45], [-0.38, -3.16, 1.17], [0.35, 1.24, -1.93]]}, {"site": "O2", "mean": -2.02, "tensor": [[-1.76, 0.51, 0.46], [0.47, -2.19, -0.44], [0.48, -1.04, -2.12]]}, {"site": "O3", "mean": -2.35, "tensor": [[-3.65, 1.45, -1.38], [0.9, -1.74, 0.64], [-1.25, 1.02, -1.65]]}, {"site": "O4", "mean": -2.62, "tensor": [[-4.71, -1.95, 1.84], [-1.03, -1.51, 0.62], [1.39, 0.93, -1.63]]}, {"site": "F", "mean": -1.37, "tensor": [[-0.8, -0.2, -0.53], [-0.24, -0.94, -0.82], [-0.46, -0.79, -2.38]]}], "infrared_active_frequencies_cm-1": [116, 157, 177, 224, 239, 250, 260, 293, 329, 337, 388, 436, 460, 515, 539, 602, 650, 824, 952, 1065, 1117], "permittivity_that_each_adds": [0.94, 0.76, 0.44, 3.14, 0.47, 1.42, 1.24, 2.58, 0.97, 0.41, 0.38, 0.03, 0.43, 0.28, 0.1, 0.04, 0.08, 0.75, 0.34, 0.06, 0.22], "other_optical_frequencies_cm-1": [123, 129, 152, 220, 266, 294, 316, 368, 413, 435, 492, 543, 586, 605, 856, 1042, 1109, 1121], "highest_polar_longitudinal_frequency_cm-1": 1241}, "ground_state": {"method": "r²SCAN+U", "program": "dft", "energy_above_hull_meV_per_atom": 46, "magnetic_order": "antiferromagnetic"}, "notes_on_the_results": {"notes": ["Of the 15.1 that the ions add to the mean permittivity, 3.14 comes from the vibration at 224 cm⁻¹ (kinetic energy 41% O, 18% F, 17% Fe, 12% V and 11% P), 2.58 from that at 293 cm⁻¹ (51% O, 22% V and 19% Fe) and 1.42 from that at 250 cm⁻¹ (48% O, 24% F and 17% V). The lowest vibration that adds 0.1 or more is at 116 cm⁻¹ (42% Fe, 30% O and 20% V), and adds 0.94. The polar vibrations' mean frequency, weighted by what each adds and taken over inverse squares, is 233 cm⁻¹.", "The lowest optical vibration's kinetic energy is 42% Fe, 30% O and 20% V, and the highest one's 67% O and 32% P.", "Where the gap without exact exchange is narrow or closed, as it is here, HSE06's electronic permittivity can be far off.", "The structure's symmetry forbids piezoelectricity.", "For comparison, the crystal was relaxed again and calculated wholly in PBEsol, with a U of 3.5 eV on Fe and 2.4 eV on V. Its volume there is 1.2% larger. Its gap on the k-mesh is then 1.24 eV. That gives a mean electronic permittivity of 5.27 and a static one of 22.0, with the lowest vibration at 108 cm⁻¹. That relaxation, and any run in PBEsol with phonons or Berry phases, count in this record's times, but not in its values.", "The remaining notes are on the crystal's structure and ground state.", "Started from a learned potential's guess instead, DFT relaxes the crystal into another form, with space group P-1 and 11.62 Å³ per atom, which is 5 meV per atom lower."]}, "run_times": {"this_property": ["r²SCAN+U finite-difference Γ-point phonons with their ground state (28 atoms, 48 k-points, spin-polarised): 19 min on 16 vCPUs (Intel Xeon).", "r²SCAN+U single point with Berry-phase polarisation, 43 runs (28 atoms, 80 k-points, spin-polarised): 27 s to 1.9 min each on 16 vCPUs, summing to 35 min.", "HSE06 single point (28 atoms, 3×3×3 k-mesh, spin-polarised): 73 s on 16 vCPUs (Intel Xeon).", "HSE06 DFPT permittivity and Born charges with their ground state (28 atoms, 3×3×3 k-mesh, further k-points of its own for the field's response, spin-polarised): 37 min on 32 vCPUs (Intel Xeon).", "PBEsol+U single point (28 atoms, 36 k-points, spin-polarised): 22 s on 4 vCPUs (Intel Xeon 6975P-C).", "PBEsol+U single point (28 atoms, 120 k-points, spin-polarised): 18 s on 16 vCPUs (AMD EPYC).", "PBEsol+U relaxation (28 atoms, 36 k-points, spin-polarised, 7 steps): 70 s on 4 vCPUs (Intel Xeon 6975P-C).", "PBEsol+U single point with band energies, 2 runs (28 atoms, 120 k-points, spin-polarised): 15 s (bands at 15 k-points) and 39 s (bands at 126 k-points) on 16 vCPUs (AMD EPYC).", "PBEsol+U single point with band energies, 2 runs (28 atoms, 120 k-points, spin-polarised): 53 s (bands at 15 k-points) and 1.9 min (bands at 59 k-points) on 4 vCPUs.", "PBEsol+U DFPT Γ-point phonons, permittivity and Born charges with their ground state (28 atoms, 72 k-points, further k-points of its own for the field's response, spin-polarised): 5.4 min on 16 vCPUs (AMD EPYC).", "Together these used 37 vCPU-hours."]}}